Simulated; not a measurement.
{"formula": "CaCoF4", "space_group": "I4/mcm", "property": "altermagnetism and spin splitting", "method": {"name": "r²SCAN+U (U = 2.3 eV on Co)", "program": "dft", "known_error": "Its classing of a given order agreed with a second analysis for all 137 antiferromagnets in our tests, and r²SCAN overstated the largest splitting by 40% in the one metal that we set against photoemission (Yang et al., arXiv:2405.12575)."}, "notes": ["These values belong to the calculated collinear order, which may well not be the real one, and another order would have others.", "The remaining notes are on the crystal's structure and ground state.", "In our tests on five chlorides and bromides, the gap in r²SCAN with a U was up to 1.5 eV too narrow. We have tested no fluoride, whose gap may be several eV too narrow.", "r²SCAN+U can choose the wrong magnetic order, or give one to a crystal that really has none."], "caution": "Some of these results are doubtful; see the notes after them.", "values": {"is_altermagnet": true, "largest_spin_moment_within_a_sphere_μB": 2.63, "wave_type": "d", "mean_splitting_in_the_top_1_eV_of_filled_states_eV": 0.043, "mean_splitting_in_the_bottom_1_eV_of_empty_states_eV": 0.023, "largest_splitting_in_those_filled_states_eV": 0.383, "is_clearly_below_other_sorts_of_order": false, "best_other_order_less_best_altermagnet_meV_per_magnetic_atom": -0.1}, "structure": {"cell": {"a": 5.312, "c": 10.499}, "sites": [["Ca", "4a", 0, 0, 0.25], ["Co", "4d", 0, 0.5, 0], ["F", "16l", 0.2037, 0.7037, 0.1232]], "relaxed_in": "r²SCAN+U (U = 2.3 eV on Co)", "starting_structure": "a calculated one from the Alexandria database"}, "ground_state": {"method": "r²SCAN+U", "program": "dft", "energy_above_hull_meV_per_atom": 46, "magnetic_order": "antiferromagnetic"}, "notes_on_the_results": {"notes": ["In the calculated order, spins are opposed in all of the Co–Co pairs at 3.76 Å and in all at 5.25 Å. The real crystal's pattern can be another.", "It is an altermagnet, of d-wave type. No translation or inversion takes one spin's atoms to the other's, but a fourfold rotation does. So the two spins' bands are split, with a sign that changes across two surfaces through Γ. Of the orders that were searched, the best that isn't an altermagnet lies within 0.5 meV per Co of it, which is too close to rank. That compares the best order of each sort on the structure and k-points of the search's rougher runs, and so leaves out what each gains by relaxing. An order that alternates from cell to cell is no altermagnet. For each of the 3 distinct ways to double the cell, the one that is most like this order was also run, with no atom moved from this order's own relaxed structure. The lowest of those, which alternates across the (001) planes, lies within 0.5 meV per Co of it, which is too close to rank. The energy that is given for the best other order counts the lowest of the doubled cells too.", "The splittings leave out spin–orbit coupling, and are between each band and the same band of the other spin at its k-point. A mean splitting is over a mesh of 1,009 k-points that is skewed to keep off the planes where symmetry allows no splitting. The largest splitting found in the top 1 eV of the filled states is 0.38 eV, between −0.80 and −0.41 eV from the valence top, at the zone-boundary point k = (0.5, 0.5, 0). Bands are paired in order of energy, which understates a splitting where they cross. Here k is in the reciprocal axes of the conventional cell.", "The remaining notes are on the crystal's structure and ground state.", "Another structure of this formula, one from Alexandria in space group I4_1/a, lies 21 meV per atom below the crystal."]}, "run_times": {"this_property": ["r²SCAN+U single point with band energies (12 atoms, 245 k-points, bands at 504 k-points, spin-polarised): 39 s on 16 vCPUs (AMD EPYC).", "r²SCAN+U single point, 2 runs (spin-polarised): 13 s (12 atoms, 128 k-points) and 16 s (24 atoms, 64 k-points) on 4 vCPUs (AMD EPYC).", "r²SCAN+U single point, 2 runs (24 atoms, 64 k-points, spin-polarised): 14 to 15 s each on 16 vCPUs (AMD EPYC).", "Together these used 20 vCPU-minutes."]}}